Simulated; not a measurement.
{"formula": "Na3AlV2O8", "space_group": "P-3m1", "property": "orbital make-up of the electronic states", "method": {"name": "r²SCAN, with Löwdin's projections of the states", "program": "our DFT code", "known_error": "In our tests on 61 crystals, our DFT code and VASP agreed within 0.05 eV on a centre and 1 point on a share nine times in ten, but another choice of orbitals often changes a share by 10 to 60% of itself, and typically moves a centre by 0.1 eV, or by 0.3 for an early metal's d and 0.7 for a metal's p."}, "notes": ["Our DFT code projects the states on free atoms' orbitals, made orthogonal by Löwdin's method, and our own script averages over energy, so counts and shares are approximate.", "A shell's centre is the mean energy of the middle 80% of its filled states, over all its element's atoms, and its marks are the means around their 10% and 90% points. Its count includes its share of the bonds, so a formally empty shell has one too.", "What a shell has below the lowest energy that is counted, as in the 2s bands of N, O and F, is left out, so its count can be short.", "Energies are from the valence-band top, and states are counted down to −12 eV. A shell may have gaps between its marks, so its centre is a mean and needn't be a level. Weight in a distant band can pull a mark far out, and the centre too.", "The shares of the highest filled and the lowest empty state are means over any states that are degenerate with them. Those within 0.3 eV can differ, since a flatter band nearby can outweigh that state.", "The rest of the states lies in shells that aren't named, such as most elements' outer s, or in no orbital, as between the atoms. Most metals' empty p shells aren't projected on, so their neighbours' counts and shares take in part of that weight.", "The remaining notes are on the crystal's structure and ground state.", "In a chromate or an alkali metal's vanadate, the gap in r²SCAN can be too wide, as four were by 15 to 23% in our tests."], "values": {"filled_shells": {"Al 3p": {"electrons_per_atom": 0.6, "centre_eV": -4.28, "lower_mark_eV": -4.6, "upper_mark_eV": -3.0}, "V 3d": {"electrons_per_atom": 3.0, "centre_eV": -3.25, "lower_mark_eV": -4.6, "upper_mark_eV": -2.1}, "O 2p": {"electrons_per_atom": 4.9, "centre_eV": -2.21, "lower_mark_eV": -4.3, "upper_mark_eV": -0.4}}, "shares_within_0.3_eV_of_the_valence_band_top_percent": {"O 2p": 99, "the rest": 1}, "shares_within_0.3_eV_of_the_conduction_band_bottom_percent": {"V 3d": 69, "O 2p": 24, "Al 3p": 1, "the rest": 5}, "shares_of_the_highest_filled_state_percent": {"O 2p": 99, "the rest": 1}, "shares_of_the_lowest_empty_state_percent": {"V 3d": 71, "O 2p": 24, "the rest": 4}}, "structure": {"cell": {"a": 5.395, "c": 6.676}, "sites": [["Na", "1a", 0, 0, 0], ["Na", "2d", "1/3", "2/3", 0.342], ["Al", "1b", 0, 0, 0.5], ["V", "2d", "1/3", "2/3", 0.7688], ["O", "2d", "1/3", "2/3", 0.0153], ["O", "6i", 0.1627, 0.8373, 0.6698]], "relaxed_in": "r²SCAN", "starting_structure": "a calculated one from the Alexandria database"}, "ground_state": {"method": "r²SCAN", "program": "our DFT code", "energy_above_hull_meV_per_atom": 15, "magnetic_order": "none"}, "run_times": {"this_property": ["Our DFT code, r²SCAN single point with density of states (14 atoms, 144 k-points, 1,296-point k-mesh for the density of states): 14 s on 16 vCPUs (Intel Xeon)."]}}